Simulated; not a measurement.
{"formula": "C18H14O2", "space_group": "P-1", "property": "spin–orbit splittings at the band edges", "method": {"name": "r²SCAN with spin–orbit coupling", "program": "dft", "known_error": "In our tests on 11 semiconductors with no atom heavier than tellurium, r²SCAN's split-off energies were typically 5% under the measured ones (in Carrier and Wei, arXiv:cond-mat/0403409), while its gaps are usually too narrow, and its spin splittings have had only one test against measurement (Sakano et al., arXiv:1205.3005)."}, "notes": ["The bands, and so the gap, were made self-consistent with spin–orbit coupling, with no atom moved.", "The crystal has an inversion, which with time reversal keeps every level twofold, so no band's spins are split.", "Coordinates of k are in the reciprocal axes of the conventional cell.", "The remaining notes are on the crystal's structure and ground state.", "In a crystal of molecules, the gap in r²SCAN+rVV10 was typically 35 to 45% narrower than by G₀W₀ in our tests."], "values": {"r²SCAN_gap_without_the_coupling_eV": 2.17, "r²SCAN_gap_with_the_coupling_eV": 2.17, "valence_top_at": "zone-boundary point k = (0.5, 0, 0.5)", "conduction_bottom_at": "Γ", "valence_spin_splitting_meV": 0, "valence_spin_splitting_coefficient_α_eV_Å": 0, "conduction_spin_splitting_meV": 0, "conduction_spin_splitting_coefficient_α_eV_Å": 0}, "structure": {"cell": {"a": 7.596, "b": 8.447, "c": 11.092, "alpha": 79.96, "beta": 71.53, "gamma": 64.39}, "sites": [["C", "2i", 0.0092, 0.214, 0.4256], ["C", "2i", 0.0559, 0.6374, 0.6538], ["C", "2i", 0.0477, 0.4702, 0.3123], ["C", "2i", 0.1712, 0.1763, 0.4734], ["C", "2i", 0.2149, 0.4353, 0.3574], ["C", "2i", 0.2256, 0.2653, 0.9466], ["C", "2i", 0.2468, 0.0866, 0.9257], ["C", "2i", 0.2569, 0.9564, 0.0269], ["C", "2i", 0.2577, 0.045, 0.8079], ["C", "2i", 0.2615, 0.9838, 0.148], ["C", "2i", 0.2716, 0.289, 0.4436], ["C", "2i", 0.2717, 0.7884, 0.0051], ["C", "2i", 0.2713, 0.88, 0.7869], ["C", "2i", 0.2835, 0.8526, 0.2412], ["C", "2i", 0.2771, 0.7539, 0.8835], ["C", "2i", 0.2832, 0.6589, 0.1051], ["C", "2i", 0.29, 0.689, 0.2215], ["C", "2i", 0.3226, 0.5504, 0.3244], ["H", "2i", -0.0028, 0.5875, 0.2527], ["H", "2i", 0.071, 0.8717, 0.5482], ["H", "2i", 0.0787, 0.3363, 0.0128], ["H", "2i", 0.1891, 0.6043, 0.6854], ["H", "2i", 0.2217, 0.0627, 0.5364], ["H", "2i", 0.2385, 0.3422, 0.8568], ["H", "2i", 0.2526, 0.1091, 0.1666], ["H", "2i", 0.259, 0.1409, 0.7289], ["H", "2i", 0.2792, 0.8525, 0.6931], ["H", "2i", 0.2979, 0.8719, 0.3311], ["H", "2i", 0.2884, 0.626, 0.8683], ["H", "2i", 0.2954, 0.5319, 0.0869], ["H", "2i", 0.343, 0.2575, 0.9872], ["H", "2i", 0.4551, 0.3581, 0.4769], ["O", "2i", 0.417, 0.2555, 0.4993], ["O", "2i", 0.445, 0.5353, 0.3828]], "relaxed_in": "r²SCAN+rVV10", "starting_structure": "a measured one from the Crystallography Open Database"}, "ground_state": {"method": "r²SCAN+rVV10", "program": "dft", "energy_above_hull_meV_per_atom": 164, "magnetic_order": "none"}, "notes_on_the_results": {"notes": ["Without the coupling, neither edge is a threefold level that lies clear of the other bands, so no split-off energy is given.", "The remaining notes are on the crystal's structure and ground state.", "Its volume ends 7% smaller than in the measured structure from which it began. The calculation leaves out thermal and zero-point expansion."]}, "run_times": {"this_property": ["r²SCAN single point, 2 runs (68 atoms): 12 s (18 k-points) and 29 s (75 k-points) on 16 vCPUs (Intel Xeon).", "r²SCAN single point with band energies, 4 runs (68 atoms, 18 k-points): from 10 s (bands at 15 k-points) to 22 s (bands at 93 k-points) on 16 vCPUs, summing to 68 s.", "r²SCAN+SOC single point with band energies (68 atoms, 18 k-points, with a search for the band edges over many further k-points): 32 s on 16 vCPUs (Intel Xeon).", "Together these used 38 vCPU-minutes."]}}